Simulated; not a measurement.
{"formula": "C6H16Cl2GeN8", "space_group": "C2/c", "property": "orbital make-up of the electronic states", "method": {"name": "r²SCAN+rVV10, with Löwdin's projections of the states", "program": "our DFT code", "known_error": "In our tests on 61 crystals, our DFT code and VASP agreed within 0.05 eV on a centre and 1 point on a share nine times in ten, but another choice of orbitals often changes a share by 10 to 60% of itself, and typically moves a centre by 0.1 eV, or by 0.3 for an early metal's d and 0.7 for a metal's p."}, "notes": ["Our DFT code projects the states on free atoms' orbitals, made orthogonal by Löwdin's method, and our own script averages over energy, so counts and shares are approximate.", "A shell's centre is the mean energy of the middle 80% of its filled states, over all its element's atoms, and its marks are the means around their 10% and 90% points. Its count includes its share of the bonds, so a formally empty shell has one too.", "Energies are from the valence-band top, and states are counted down to −12 eV, or −17 for Ge 4s. A shell may have gaps between its marks, so its centre is a mean and needn't be a level. Weight in a distant band can pull a mark far out, and the centre too.", "The shares of the highest filled and the lowest empty state are means over any states that are degenerate with them. Those within 0.3 eV can differ, since a flatter band nearby can outweigh that state.", "The rest of the states lies in shells that aren't named, such as most elements' outer s, or in no orbital, as between the atoms.", "The remaining notes are on the crystal's structure and ground state.", "r²SCAN makes azides too stable beside N₂. So an azide can seem stable though the real one would release energy by giving off N₂.", "In a crystal of molecules, the gap in r²SCAN+rVV10 was typically 35 to 45% narrower than by G₀W₀ in our tests."], "caution": "Some of these results are doubtful; see the notes after them.", "values": {"filled_shells": {"Ge 4s": {"electrons_per_atom": 1.0, "centre_eV": -8.96, "lower_mark_eV": -14.1, "upper_mark_eV": -4.0}, "Ge 4p": {"electrons_per_atom": 1.4, "centre_eV": -4.99, "lower_mark_eV": -8.3, "upper_mark_eV": -2.2}, "C 2p": {"electrons_per_atom": 3.1, "centre_eV": -4.81, "lower_mark_eV": -7.9, "upper_mark_eV": -2.9}, "N 2p": {"electrons_per_atom": 3.2, "centre_eV": -4.41, "lower_mark_eV": -7.9, "upper_mark_eV": -0.2}, "H 1s": {"electrons_per_atom": 0.7, "centre_eV": -5.05, "lower_mark_eV": -10.0, "upper_mark_eV": -2.8}, "Cl 3p": {"electrons_per_atom": 5.5, "centre_eV": -1.52, "lower_mark_eV": -3.7, "upper_mark_eV": -0.6}}, "shares_within_0.3_eV_of_the_valence_band_top_percent": {"N 2p": 85, "Cl 3p": 11, "C 2p": 2, "H 1s": 1, "the rest": 1}, "shares_within_0.3_eV_of_the_conduction_band_bottom_percent": {"N 2p": 41, "Ge 4s": 30, "Cl 3p": 14, "H 1s": 3, "C 2p": 1, "the rest": 10}, "shares_of_the_highest_filled_state_percent": {"N 2p": 86, "Cl 3p": 8, "C 2p": 3, "H 1s": 1, "the rest": 1}, "shares_of_the_lowest_empty_state_percent": {"N 2p": 41, "Ge 4s": 30, "Cl 3p": 13, "H 1s": 4, "C 2p": 1, "the rest": 11}}, "structure": {"cell": {"a": 8.318, "b": 13.149, "c": 12.175, "beta": 108.37}, "sites": [["Ge", "4e", 0, 0.148, 0.25], ["C", "8f", 0.0616, 0.0662, 0.8105], ["C", "8f", 0.1896, 0.4851, 0.7195], ["C", "8f", 0.2492, 0.0413, 0.4567], ["N", "8f", 0.0791, 0.1402, 0.1143], ["N", "8f", 0.0862, 0.2199, 0.0668], ["N", "8f", 0.0956, 0.293, 0.0189], ["N", "8f", 0.1694, 0.0267, 0.33], ["H", "8f", -0.005, 0.0658, 0.8747], ["H", "8f", 0.1064, 0.454, 0.1728], ["H", "8f", 0.1212, 0.4133, 0.7086], ["H", "8f", 0.1421, 0.1337, 0.8251], ["H", "8f", 0.1509, 0.0507, 0.4968], ["H", "8f", 0.1757, 0.4737, 0.0088], ["H", "8f", 0.171, 0.3914, 0.5283], ["H", "8f", 0.2376, 0.504, 0.8106], ["Cl", "8f", 0.2039, 0.2667, 0.3326]], "relaxed_in": "r²SCAN+rVV10", "starting_structure": "a measured one from the Crystallography Open Database"}, "ground_state": {"method": "r²SCAN+rVV10", "program": "our DFT code", "energy_above_hull_meV_per_atom": 288, "magnetic_order": "none"}, "notes_on_the_results": {"notes": ["What a shell has below the lowest energy that is counted, as in the 2s bands of N, O and F, is left out, so its count can be short. That limit may run through a band here, so the marks and centres of H 1s may depend on it."]}, "run_times": {"this_property": ["Our DFT code, r²SCAN+rVV10 single point with density of states (66 atoms, 48 k-points, 320-point k-mesh for the density of states): 3.6 min on 16 vCPUs (Intel Xeon)."]}}